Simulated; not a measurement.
{"formula": "NaCaLaCl6", "space_group": "P-31c", "property": "Bader charges", "method": {"name": "r²SCAN+rVV10, with Bader's analysis of the density", "program": "our DFT code", "known_error": "In our tests on over 100 crystals, our DFT code's and VASP's mean charges of an element differed by 0.01 e in the median, and by about 0.3 e at most, in perchlorates, where our DFT code's match a calculation with all the electrons."}, "notes": ["A Bader charge is not an oxidation state: in a salt it's usually smaller, and in an alloy it also counts how the atoms share the space.", "Our own script averages the atoms' charges, and gives any maximum of the density on a bond between two like atoms of a non-metal or metalloid to those atoms.", "The remaining notes are on the crystal's structure and ground state.", "The gap of a halide in r²SCAN+rVV10 is typically 25 to 35% too narrow, by our tests."], "values": {"mean_charges_e": {"Na": 0.9, "Ca": 1.59, "La": 2.13, "Cl": -0.77}, "mean_basin_volumes_Å3": {"Na": 9.8, "Ca": 13.0, "La": 20.9, "Cl": 35.2}}, "structure": {"cell": {"a": 7.081, "c": 11.851}, "sites": [["Na", "2b", 0, 0, 0], ["Ca", "2c", "1/3", "2/3", 0.25], ["La", "2d", "2/3", "1/3", 0.25], ["Cl", "12i", 0.0076, 0.346, 0.1251]], "relaxed_in": "r²SCAN+rVV10", "starting_structure": "a calculated one from the Alexandria database"}, "ground_state": {"method": "r²SCAN+rVV10", "program": "our DFT code", "energy_above_hull_meV_per_atom": 74, "magnetic_order": "none"}, "run_times": {"this_property": ["Our DFT code, r²SCAN+rVV10 single point with Bader charges (18 atoms, 81 k-points): 45 s on 4 vCPUs (Intel Xeon)."]}}